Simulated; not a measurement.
{"material": "amorphous As₂₀In₈Se₄₆Te₂₆", "nominal_atomic_percent": {"As": 20.0, "In": 8.0, "Se": 46.0, "Te": 26.0}, "how_its_cells_were_made": "A learned potential (a NEP) cooled 6 melts of about 100 atoms (starting temperature 1200 K) at 0.7 K/ps, under 0.3 GPa, and another, PET-MAD, annealed them. VASP, in r²SCAN+rVV10 without spin, then relaxed each glass's atoms and volume at 0 K. The melts were cooled under a load, which was chosen to bring six trial glasses near their measured densities. So fast a quench leaves more disorder than a real glass has, and the composition may really crystallise or unmix.", "cell": "Number 5 of 6. One cell's values scatter about the glass's.", "atoms_in_the_cell": {"As": 20, "In": 8, "Se": 46, "Te": 26}, "structure": {"method": "A learned potential's quench, last relaxed in r²SCAN+rVV10 by our DFT code.", "cubic_cell_side_angstrom": 14.582, "positions_angstrom": {"As": [[3.25, 0.21, 9.25], [10.93, 13.9, 10.07], [7.85, 0.32, 1.81], [6.42, 11.51, 0.84], [0.16, 12.3, 10.21], [14.08, 14.42, 14.55], [1.8, 7.02, 0.45], [13.44, 10.09, 7.68], [9.97, 7.12, 4.16], [11.94, 6.34, 11.3], [12.59, 12.51, 13.84], [8.29, 14.55, 8.14], [7.57, 2.04, 13.14], [9.69, 2.68, 6.02], [10.66, 6.16, 0.8], [13.25, 3.67, 1.13], [3.49, 12.14, 11.62], [4.16, 2.46, 12.68], [9.01, 14.14, 5.71], [6.65, 13.45, 5.37]], "In": [[11.32, 2.86, 9.32], [14.28, 1.17, 9.42], [9.76, 6.23, 8.53], [1.69, 9.41, 5.41], [4.73, 8.8, 13.48], [7.94, 4.2, 2.62], [7.47, 8.08, 1.7], [3.93, 9.42, 2.41]], "Se": [[1.18, 11.29, 12.09], [5.9, 3.66, 13.92], [3.87, 8.01, 4.79], [3.47, 12.37, 9.24], [3.24, 4.39, 11.52], [6.03, 0.17, 7.26], [10.62, 13.95, 14.07], [14.01, 6.45, 14.45], [5.28, 3.67, 2.36], [11.93, 7.53, 9.23], [3.42, 2.67, 6.02], [8.67, 2.44, 8.19], [8.33, 5.79, 0.34], [5.93, 6.82, 11.55], [12.33, 10.95, 1.05], [1.47, 0.38, 7.6], [4.78, 10.18, 11.24], [1.88, 0.63, 11.15], [2.59, 3.95, 0.18], [10.06, 8.65, 2.34], [5.1, 5.48, 8.25], [2.21, 11.35, 3.77], [7.6, 6.66, 4.09], [6.79, 0.01, 14.2], [13.05, 10.56, 9.99], [12.24, 1.05, 7.69], [1.26, 9.15, 1.6], [7.08, 11.57, 8.78], [11.44, 4.05, 14.17], [4.93, 7.3, 1.09], [7.76, 7.79, 8.32], [13.88, 3.73, 9.83], [10.64, 4.83, 6.56], [9.67, 12.25, 11.39], [13.18, 13.99, 11.16], [10.48, 1.27, 11.34], [9.12, 2.2, 1.19], [6.43, 10.39, 3.01], [1.02, 13.29, 1.38], [7.46, 9.76, 14.11], [10.75, 5.05, 3.04], [1.21, 9.51, 7.94], [4.07, 11.16, 0.31], [10.02, 4.89, 10.81], [7.64, 2.76, 4.85], [2.27, 7.88, 12.91]], "Te": [[2.93, 13.5, 5.02], [13.94, 3.99, 5.02], [13.56, 6.55, 6.26], [13.2, 9.07, 13.99], [2.47, 5.97, 4.1], [12.44, 1.04, 1.75], [1.18, 3.68, 7.44], [9.53, 10.77, 9.33], [9.68, 12.91, 1.65], [1.43, 2.64, 2.72], [3.68, 3.53, 9.15], [13.9, 12.49, 6.7], [6.6, 10.95, 6.39], [6.05, 1.47, 11.0], [9.83, 11.68, 5.42], [7.9, 8.48, 10.78], [14.22, 0.89, 3.95], [1.28, 6.53, 7.87], [0.35, 3.85, 13.63], [14.46, 7.98, 3.83], [4.78, 14.24, 3.16], [12.36, 12.19, 4.44], [2.78, 0.57, 1.17], [4.34, 7.5, 9.64], [10.75, 8.23, 12.85], [4.81, 4.46, 4.79]]}}, "density": {"method": "The volume that VASP's r²SCAN+rVV10 gave after the learned potential's quench.", "known_error": "It was about 4% under the measured density in 32 chalcogenide glasses and films.", "g_per_cm3": 5.02}, "thermal_conductivity": {"method": "Calculated by the harmonic theory of Allen and Feldman, in r²SCAN+rVV10 without spin, by our plane-wave PAW DFT code. That relaxed the cell's atoms again at its volume, to 0.003 eV/Å, and found its force constants by perturbation theory, at 300 eV and Γ. They were interpolated to 4×4×4 wavevectors, with the long-ranged forces of the Born charges. A mode's diffusivity sums its couplings to the others by the heat flux, and we gave that sum's delta function a Gaussian's standard deviation of 0.34 meV, which is four spacings of the lower half of the modes. The modes have Bose–Einstein statistics, and the structure is frozen at every temperature. Anharmonicity, the long free paths of sound waves, any electrons' heat and a film's interfaces are left out.", "known_error": "It usually reads low, and it failed its check on changes. For about 35 chalcogenide glasses and films at room temperature, it gave a median of about 0.75 of the measured value, and 0.6 to 1.15 for eight in ten. Most bulk selenides read about 0.7, as did Ge₂Sb₂Te₅, the best-measured film, while one laboratory's films and two Te-rich glasses mostly read high. It followed the changes among bulk Ge–Ga–Se glasses, but among like tellurides it did worse than assuming none. Other temperatures are unchecked, and many such glasses soften or crystallise below 600 K.", "cautions": ["Some of these results are doubtful; see the notes after them."], "at_300_k_w_per_m_k": 0.145, "along_x_y_and_z_at_300_k_w_per_m_k": [0.151, 0.158, 0.126], "by_temperature_w_per_m_k": {"100 K": 0.134, "150 K": 0.14, "200 K": 0.143, "250 K": 0.144, "300 K": 0.145, "400 K": 0.145, "500 K": 0.146, "600 K": 0.146}, "notes_on_the_results": {"cautions": ["In this cell, some interpolated modes away from Γ are imaginary, and are left out."]}}, "dielectric_response": {"method": "Perturbation theory in r²SCAN+rVV10 by our DFT code, on one shifted k-point, with the ions' part from the harmonic modes at Γ. One soft mode can dominate that part in a cell.", "known_error": "These weren't checked against measurements, and defect levels in a quenched cell's gap can inflate them. In 99 chalcogenide cells the electronic constant was a median 6% above that of a method in VASP, and the static one 9%. In this cell, the program warned that the k-points may be too few for this response.", "electronic_dielectric_constant": 11.7, "static_dielectric_constant": 25.6, "mean_born_charges_e": {"As": 1.86, "In": 3.27, "Se": -1.66, "Te": 0.5}}, "run_times": ["r²SCAN+rVV10 relaxation, perturbation theory with a field and Allen–Feldman sums in our DFT code (100 atoms): 1,374 s on 16 vCPUs (AMD EPYC)."]}